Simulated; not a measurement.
{"formula": "Sr2Pd5Si3", "space_group": "Ibam", "property": "optical response and colour of a metal", "method": {"name": "r²SCAN", "program": "dft", "known_error": "In our tests on 21 metals, its reflectance near 633 nm missed the measured one by 4 percentage points in the median, but by 19 to 28 in copper, TiN and AuAl₂, and in an earlier test by 38 in VN."}, "notes": ["The spectrum is that of independent particles, without local fields or spin–orbit coupling. The free electrons' damping isn't calculated, but taken as 0.1 eV. The transitions between bands are smeared by 0.1 eV, and their lifetimes, which would smooth peaks and dips, are left out.", "A reflectance is a flat surface's at normal incidence, and the colour is that of its mirror reflection in daylight. They and ε are means over polarisations. The film is free-standing and has that mean ε, and the sunlight is AM1.5G. The sphere is far smaller than the wavelength, and a value for a range is a mean over photon energy.", "The lowest plasmon is taken as the first energy at which ε₁ rises through zero with an ε₂ under 2, or under 5 if that zero is sharp. The strongest peak of energy loss can lie far higher. Over 8 eV ε₁ often grazes zero, so the plasmon can be many eV wide, and another zero could have counted. Its energy hasn't been tested against measurement."], "values": {"unscreened_plasma_energy_of_free_electrons_eV": 3.14, "least_unscreened_plasma_energy_over_polarisations_eV": 2.37, "polarisation_of_plasmon_and_onset": "along c", "lowest_plasmon_eV": 12.27, "interband_onset_eV": null, "reflectance_percent": {"450 nm": 46, "550 nm": 59, "633 nm": 67, "650 nm": 68}, "permittivity_at_633_nm": {"ε1": -10, "ε2": 11}, "interband_ε2": {"0.5 eV": 110, "0.75 eV": 59, "1 eV": 34, "1.25 eV": 25, "1.5 eV": 22, "2 eV": 11, "3 eV": 6.0, "5 eV": 4.9}, "plasmonic_quality_−ε1/ε2_at_633_nm": 0.88, "colour_CIELAB": {"L*": 82, "a*": 1, "b*": 13, "C*": 13}, "sunlight_absorbed_by_an_opaque_piece_percent": 36, "daylight_through_a_10_nm_film_percent": 41, "width_of_hyperbolic_range_eV": 0.0, "absorption_of_a_small_sphere_in_water_um2_per_um3": {"400 to 700 nm": 31, "700 to 1350 nm": 5.1}, "mean_interband_ε2_from_800_to_2500_nm": 44}, "structure": {"cell": {"a": 9.528, "b": 12.553, "c": 6.359}, "sites": [["Sr", "8j", 0.247, 0.3676, 0], ["Pd", "4a", 0, 0, 0.25], ["Pd", "8g", 0, 0.2288, 0.25], ["Pd", "8j", 0.125, 0.6091, 0], ["Si", "4b", 0.5, 0, 0.25], ["Si", "8j", 0.1208, 0.1206, 0]], "relaxed_in": "r²SCAN", "starting_structure": "a calculated one from the Alexandria database"}, "ground_state": {"method": "r²SCAN", "program": "dft", "energy_above_hull_meV_per_atom": 41, "magnetic_order": "none"}, "notes_on_the_results": {"notes": ["The free electrons' plasma energy is 3.14 eV (2.8 along a, 2.4 along b and 4.0 along c). The plasmon is given for light polarised along c, where the crystal conducts best. That polarisation's ε₁ first rises through zero at 3.49 eV, but with an ε₂ of 5.8 that is too damped to count as a plasmon. The lowest zero that is sharp, or has little loss, is the plasmon at 12.27 eV.", "For light polarised along c, the ε₂ of the transitions between bands is already over 1 at 0.3 eV, the lowest energy that is looked at, so no onset is given. A clear window, in which it stays under 1 just above the plasmon, is looked for only where the plasmon lies under 5 eV.", "At 633 nm, depending on the polarisation, it reflects 70% along a, 60% along b and 70% along c, a contrast of 10 points.", "The absorption of a small sphere of it in water has no strong, clear peak between 0.5 and 5 eV. The sphere's plasmon needs ε₁ near −3.5 and a small ε₂.", "From 3.49 eV to 4.39 eV, ε₁ is negative for one polarisation and positive for another, and that is the widest of several such stretches. But to count as hyperbolic it has to be larger in size than ε₂ in both, and no such range is 0.05 eV wide. Within that stretch it comes nearest at 3.68 eV, where ε is −0.61 + 5.1i along a, −0.40 + 6.8i along b and 0.66 + 5.8i along c."]}, "run_times": {"this_property": ["r²SCAN single point with independent-particle optics (20 atoms, 192 k-points, 96-point k-mesh for the optics, 304 bands, k·p interpolation between the k-points): 1.9 min on 16 vCPUs (Intel Xeon)."]}}